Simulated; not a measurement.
{"material": "VIr on AlGaN₂(0001)", "family": "contacts to nitride semiconductors", "design": {"semiconductor": "AlGaN2", "face": "(0001)", "contact": "VIr"}, "name": "VIr on AlGaN₂(0001)", "semiconductor": "AlGaN2", "semiconductor_face": "(0001)", "contact": "VIr", "contact_structure": "relaxed from COD 2310206", "contact_space_group": "Cmmm", "spin": "none, so any magnetic order is left out", "terminating_element": null, "segregated_element": null, "method": "Periodic cells of alternating semiconductor and contact, each with two interfaces and its own orientation of the contact, which takes the strain. The learned potential PET-MAD chose each cell's endings and arrangement. Our DFT code then relaxed all but the semiconductor's middle in r²SCAN (PAW, 480 eV). A barrier joins r²SCAN's Fermi level to the bulk's HSE06 band edges through the electrostatic potential in that middle, with spin–orbit coupling in the valence edge. It is the named face's, and the interface energy is the mean of that face's and the opposite one's. The interface energy is against the bulk semiconductor and the strained contact, whose strain energy is the learned potential's, at the chemical potentials given, which are in the middle of any range that is left free, and against the pure element for any added atoms. That with no reservoir has each cell at the potentials that favour it least, of those that the two crystals allow with the difference between the two mixed elements held as given. A relaxation has settled once its forces are under 0.12 eV/Å and the next step promises under 0.03 eV, or once they are under 0.35 eV/Å and two steps have gained under 0.03 eV.", "check_against_measurements": {"summary": "This method failed its comparison with measurements on such contacts. Against published electron barriers of 13 contacts on GaN and AlN, it was 1.16 eV off (root mean square), though studies of n-type and p-type layers differ by more than that among themselves. Within one study, the difference between two contacts was 1.00 eV off, which is worse than the 0.42 eV of predicting none. AlGaN₂, BN, most compounds and interface energies are unchecked. That comparison came before the search was made to favour stoichiometric faces, and a rerun of most of its cases was still worse than predicting none. The calculated gaps of GaN and AlN are 3.15 and 5.61 eV, against a measured 3.43 (Liu et al., MRS Proceedings) and 6.02 (Physical Review B 82, 075208, 2010). So these values are this method's, and aren't known to be a real contact's.", "properties": {}}, "notes": ["with one cell, the barrier is that of the arrangement found, and another search could give a different one", "across this face the ordered alloy is a stack of pure planes, and each face is tried with only three of its four endings, so which parent compound's layer the contact meets, and a surplus of up to a plane, needn't be a preference", "on this polar face the barrier is rough, as the potential's slope in the semiconductor's middle is followed in a straight line to the face", "every interface is clean and at 0 K; the search lets the outer 3 to 4 Å of each crystal mix, which for a reactive metal can take up most or all of the contact, as that may be only 11 Å thick", "the search is short and can miss the lowest arrangement, and the barriers have no image lowering or band bending", "the k-mesh is shifted to leave out the zone's centre, so states at a band's very edge aren't sampled; a negative barrier means that the Fermi level lies in the band, and its size is rough", "VASP supplied the band edges' small steps from the k-mesh to the true extrema, and the spin–orbit shift", "the two mixed elements' chemical potentials differ as the energies of formation of AlN and GaN do, or as nearly as the contact allows", "in choosing the cells, any more or less N than a stoichiometric face has was priced at whichever end of the semiconductor's range of chemical potentials favours it least", "AlGaN₂ is an ordered crystal, which stands for the alloy with equal parts", "the search could add or remove outer atoms, so the element that meets the contact needn't be the one that usually ends this face"], "caution": "Some of these results are doubtful; see the notes after them.", "electron_barrier_eV": 2.01, "hole_barrier_eV": 2.18, "hse06_band_gap_eV": 4.18, "interface_energy_J_per_m2": 0.73, "interface_energy_with_no_reservoir_J_per_m2": 1.9, "values_are": "means over the cells", "cells_without_a_result": 0, "barrier_standard_error_eV": 0.27, "barrier_standard_error_is": "from the 0.27 eV by which such a contact's cells usually scatter", "chemical_potentials_against_the_elements_eV": {"Al": -2.6, "Ga": -0.65, "N": -0.65, "V": -0.61, "Ir": -0.61}, "cells": [{"contact_face": "(010)", "contact_strains_percent": [-3.1, -4.2], "area_angstrom2": 60.0, "formula": "Al28Ga36Ir32N71V39", "electron_barrier_eV": 2.01, "hole_barrier_eV": 2.18, "interface_energy_J_per_m2": 0.73, "rough_electron_barrier_at_the_opposite_face_eV": 0.8, "k_mesh": [6, 2, 1], "largest_force_eV_per_angstrom": 0.156, "relaxation_settled": true, "thickest_mixed_layer_angstrom": 0.3, "contact_atoms": 71, "contact_atoms_over_3.6_angstrom_from_the_semiconductors": 43, "structure_from_the_learned_potential": {"lattice_angstrom": [[0.0, 5.448, 0.0], [-11.009, -2.724, 0.0], [2.278, 0.323, 40.274]], "species": ["Ir", "Ir", "Ir", "Ir", "Ir", "Ir", "Ir", "Ir", "N", "V", "V", "V", "V", "V", "V", "V", "Ga", "N", "N", "N", "N", "N", "N", "N", "Ga", "Ga", "Ga", "Ga", "Ga", "Ga", "Ga", "N", "N", "N", "N", "N", "N", "N", "Al", "Al", "Al", "Al", "Al", "Al", "Al", "N", "N", "N", "N", "N", "N", "N", "Ga", "Ga", "Ga", "Ga", "Ga", "Ga", "Ga", "N", "N", "N", "N", "N", "N", "N", "Al", "Al", "Al", "Al", "Al", "Al", "Al", "N", "N", "N", "N", "N", "N", "N", "Ga", "Ga", "Ga", "Ga", "Ga", "Ga", "Ga", "N", "N", "N", "N", "N", "N", "N", "Al", "Al", "Al", "Al", "Al", "Al", "Al", "N", "N", "N", "N", "N", "N", "N", "Ga", "Ga", "Ga", "Ga", "Ga", "Ga", "Ga", "N", "N", "N", "N", "N", "N", "N", "Al", "Al", "Al", "Al", "Al", "Al", "Al", "N", "N", "N", "N", "N", "N", "Ga", "N", "Ga", "Ga", "Ga", "Ga", "Ga", "Ga", "N", "N", "N", "N", "N", "N", "N", "V", "V", "V", "V", "V", "V", "V", "V", "Ir", "Ir", "Ir", "Ir", "Ir", "Ir", "Ir", "Ir", "V", "V", "V", "V", "V", "V", "V", "V", "Ir", "Ir", "Ir", "Ir", "Ir", "Ir", "Ir", "Ir", "V", "V", "V", "V", "V", "V", "V", "V", "Ir", "Ir", "Ir", "Ir", "Ir", "Ir", "Ir", "Ir", "V", "V", "V", "V", "V", "V", "V", "V"], "cartesian_positions_angstrom": [[-2.344, 4.187, -14.711], [-2.356, 1.47, -14.65], [-7.78, -1.264, -14.146], [-7.77, 1.466, -14.041], [-10.508, 1.405, -14.104], [-10.545, -1.28, -14.106], [-5.078, -1.222, -14.21], [-5.073, 1.495, -14.121], [-2.304, 4.204, -12.633], [-8.948, 2.864, -12.359], [-1.349, 2.62, -12.557], [-9.154, 0.037, -12.434], [-6.38, 0.054, -12.426], [-3.392, 0.269, -12.552], [-6.492, 2.884, -12.322], [-3.844, 2.892, -12.452], [-0.704, 0.06, -12.413], [-4.758, 2.748, -10.675], [-7.849, 2.718, -10.607], [-9.423, -0.035, -10.511], [-6.299, -0.017, -10.488], [0.014, 5.422, -10.536], [-1.544, 2.699, -10.533], [-3.168, 0.026, -10.515], [-4.706, -0.905, -9.868], [-7.858, -0.936, -9.831], [-9.442, 1.768, -9.83], [-6.281, 1.784, -9.826], [-3.138, 1.811, -9.87], [-11.008, -0.942, -9.846], [-1.598, 4.517, -9.85], [-6.286, 1.822, -7.915], [-9.428, 1.813, -7.91], [-7.863, -0.916, -7.902], [-4.719, -0.914, -7.924], [-3.156, 1.831, -7.928], [-11.006, -0.914, -7.904], [-1.574, 4.54, -7.907], [-6.286, -0.008, -7.31], [-3.147, 0.006, -7.322], [-7.863, 2.722, -7.296], [-0.005, 5.445, -7.307], [-9.44, -0.008, -7.302], [-1.574, 2.725, -7.314], [-4.712, 2.732, -7.304], [-9.437, -0.0, -5.432], [-6.291, 0.002, -5.44], [-7.864, 2.722, -5.431], [-3.148, 0.004, -5.445], [-4.72, 2.726, -5.435], [0.0, -0.002, -5.435], [-1.576, 2.723, -5.439], [-11.012, -0.909, -4.749], [-7.863, -0.906, -4.747], [-9.439, 1.816, -4.745], [-4.716, -0.905, -4.749], [-6.289, 1.816, -4.745], [-1.576, 4.54, -4.752], [-3.145, 1.816, -4.749], [-11.009, -0.908, -2.798], [-7.864, -0.908, -2.798], [-9.436, 1.816, -2.798], [-4.718, -0.908, -2.798], [-6.291, 1.816, -2.798], [-1.573, 4.54, -2.798], [-3.145, 1.816, -2.798], [-9.436, 0.0, -2.226], [-6.291, 0.0, -2.226], [-7.864, 2.724, -2.226], [-3.145, 0.0, -2.226], [-4.718, 2.724, -2.226], [0.0, 0.0, -2.226], [-1.573, 2.724, -2.226], [-9.436, 0.0, -0.334], [-6.291, 0.0, -0.334], [-7.864, 2.724, -0.334], [-3.145, 0.0, -0.334], [-4.718, 2.724, -0.334], [0.0, 0.0, -0.334], [-1.573, 2.724, -0.334], [-11.009, -0.908, 0.334], [-7.864, -0.908, 0.334], [-9.436, 1.816, 0.334], [-4.718, -0.908, 0.334], [-6.291, 1.816, 0.334], [-1.573, 4.54, 0.334], [-3.145, 1.816, 0.334], [-11.009, -0.908, 2.3], [-7.864, -0.908, 2.3], [-9.436, 1.816, 2.3], [-4.718, -0.908, 2.3], [-6.291, 1.816, 2.3], [-1.573, 4.54, 2.3], [-3.145, 1.816, 2.3], [-9.436, 0.0, 2.872], [-6.291, 0.0, 2.872], [-7.864, 2.724, 2.872], [-3.145, 0.0, 2.872], [-4.718, 2.724, 2.872], [0.0, 0.0, 2.872], [-1.573, 2.724, 2.872], [-9.434, 0.0, 4.771], [-6.294, 0.002, 4.774], [-7.86, 2.726, 4.769], [-3.15, -0.002, 4.775], [-4.719, 2.724, 4.772], [-0.001, -0.0, 4.776], [-1.575, 2.727, 4.777], [-11.005, -0.905, 5.418], [-7.864, -0.911, 5.428], [-9.427, 1.818, 5.421], [-4.726, -0.909, 5.421], [-6.292, 1.818, 5.426], [-1.576, 4.545, 5.421], [-3.149, 1.815, 5.415], [-11.003, -0.905, 7.396], [-3.146, 1.812, 7.395], [-7.87, -0.914, 7.405], [-4.73, -0.908, 7.4], [-6.285, 1.819, 7.402], [-1.578, 4.547, 7.419], [-9.42, 1.82, 7.392], [-10.983, -2.724, 7.93], [-1.573, 2.714, 7.922], [-9.432, 0.014, 7.954], [-3.173, 0.003, 7.945], [-7.852, 2.721, 7.979], [-4.714, 2.726, 7.954], [-6.307, 0.005, 7.954], [-1.57, 2.719, 9.843], [0.03, -0.014, 9.844], [-9.445, 0.023, 9.856], [-4.681, 2.728, 9.86], [-6.337, 0.014, 9.854], [-3.196, -0.01, 9.888], [-1.573, 4.553, 10.318], [-7.822, 2.711, 9.899], [-9.392, 1.819, 10.649], [-4.811, -0.921, 10.537], [0.011, 1.81, 10.467], [-6.224, 1.808, 10.546], [-3.124, 1.816, 10.538], [-7.901, -0.912, 10.529], [-11.059, -0.951, 12.413], [-5.378, -0.956, 12.464], [-5.75, 1.77, 12.505], [-2.893, 1.776, 12.498], [-8.182, -0.944, 12.495], [-2.792, 4.497, 13.011], [-11.047, 1.774, 12.988], [-4.248, 0.452, 13.286], [-4.237, 3.104, 13.298], [-1.419, 0.48, 13.206], [-1.415, 3.07, 13.221], [-6.804, 3.227, 13.358], [-6.812, 0.329, 13.371], [-9.641, -2.244, 13.182], [-9.645, 0.358, 13.197], [-8.291, 1.781, 15.002], [-2.734, 1.78, 15.233], [-2.79, 4.505, 15.201], [-8.355, -0.944, 15.248], [-11.057, -0.939, 15.143], [-5.436, 1.78, 15.401], [-5.545, -0.943, 15.378], [-11.05, 1.783, 15.135], [-7.057, 3.106, 16.916], [-1.359, 0.4, 17.043], [-7.058, 0.456, 16.914], [-1.357, 3.165, 17.042], [-3.884, 3.153, 17.096], [-9.82, -2.345, 16.949], [-3.885, 0.407, 17.097], [-9.819, 0.458, 16.949], [-5.548, 1.78, 18.589], [-11.013, 1.78, 18.87], [-5.547, -0.944, 18.566], [-11.014, -0.944, 18.842], [-8.322, 1.778, 18.727], [-2.738, 4.505, 19.056], [-8.32, -0.945, 18.697], [-2.745, 1.782, 19.037], [-9.579, -2.302, 20.671], [-4.397, 0.417, 20.494], [-9.581, 0.41, 20.673], [-4.399, 3.146, 20.493], [-6.992, 3.148, 20.503], [-1.139, 0.423, 20.726], [-6.992, 0.411, 20.506], [-1.139, 3.141, 20.724], [-8.224, 1.776, 22.43], [-2.815, 4.508, 22.142], [-8.223, -0.952, 22.433], [-2.814, 1.787, 22.137], [-11.019, 1.779, 22.654], [-5.553, -0.944, 22.346], [-11.016, -0.946, 22.653], [-5.554, 1.781, 22.342], [-1.742, 0.424, 24.095], [-6.776, 0.404, 24.281], [-1.708, 3.127, 24.104], [-6.769, 3.118, 24.276], [-9.393, -2.302, 24.237], [-4.244, 0.443, 24.164], [-9.375, 0.408, 24.235], [-4.221, 3.149, 24.179]]}, "structure_relaxed_in_r2scan": {"lattice_angstrom": [[0.0, 5.448, 0.0], [-11.009, -2.724, 0.0], [2.348, 0.269, 40.291]], "species": ["Ir", "Ir", "Ir", "Ir", "Ir", "Ir", "Ir", "Ir", "N", "V", "V", "V", "V", "V", "V", "V", "Ga", "N", "N", "N", "N", "N", "N", "N", "Ga", "Ga", "Ga", "Ga", "Ga", "Ga", "Ga", "N", "N", "N", "N", "N", "N", "N", "Al", "Al", "Al", "Al", "Al", "Al", "Al", "N", "N", "N", "N", "N", "N", "N", "Ga", "Ga", "Ga", "Ga", "Ga", "Ga", "Ga", "N", "N", "N", "N", "N", "N", "N", "Al", "Al", "Al", "Al", "Al", "Al", "Al", "N", "N", "N", "N", "N", "N", "N", "Ga", "Ga", "Ga", "Ga", "Ga", "Ga", "Ga", "N", "N", "N", "N", "N", "N", "N", "Al", "Al", "Al", "Al", "Al", "Al", "Al", "N", "N", "N", "N", "N", "N", "N", "Ga", "Ga", "Ga", "Ga", "Ga", "Ga", "Ga", "N", "N", "N", "N", "N", "N", "N", "Al", "Al", "Al", "Al", "Al", "Al", "Al", "N", "N", "N", "N", "N", "N", "Ga", "N", "Ga", "Ga", "Ga", "Ga", "Ga", "Ga", "N", "N", "N", "N", "N", "N", "N", "V", "V", "V", "V", "V", "V", "V", "V", "Ir", "Ir", "Ir", "Ir", "Ir", "Ir", "Ir", "Ir", "V", "V", "V", "V", "V", "V", "V", "V", "Ir", "Ir", "Ir", "Ir", "Ir", "Ir", "Ir", "Ir", "V", "V", "V", "V", "V", "V", "V", "V", "Ir", "Ir", "Ir", "Ir", "Ir", "Ir", "Ir", "Ir", "V", "V", "V", "V", "V", "V", "V", "V"], "cartesian_positions_angstrom": [[-2.38, 4.225, -14.638], [-2.405, 1.51, -14.575], [-7.834, -1.22, -14.026], [-7.832, 1.52, -14.078], [-10.568, 1.452, -14.156], [-10.569, -1.244, -14.12], [-5.135, -1.166, -14.137], [-5.13, 1.543, -14.138], [-2.294, 4.231, -12.579], [-9.017, 2.814, -12.328], [-1.338, 2.659, -12.54], [-9.231, 0.173, -12.38], [-6.429, 0.188, -12.376], [-3.426, 0.266, -12.57], [-6.496, 2.856, -12.292], [-3.844, 2.886, -12.531], [-0.706, 0.1, -12.406], [-4.735, 2.754, -10.663], [-7.865, 2.72, -10.596], [-9.433, -0.042, -10.476], [-6.297, -0.033, -10.476], [0.013, 5.433, -10.48], [-1.527, 2.721, -10.479], [-3.173, 0.027, -10.47], [-4.693, -0.916, -9.872], [-7.866, -0.939, -9.838], [-9.451, 1.77, -9.829], [-6.261, 1.791, -9.856], [-3.127, 1.821, -9.907], [-11.02, -0.939, -9.823], [-1.6, 4.531, -9.84], [-6.287, 1.821, -7.916], [-9.427, 1.808, -7.885], [-7.861, -0.919, -7.888], [-4.725, -0.917, -7.899], [-3.156, 1.834, -7.906], [-11.005, -0.911, -7.867], [-1.577, 4.544, -7.877], [-6.284, -0.006, -7.322], [-3.152, 0.012, -7.331], [-7.86, 2.719, -7.308], [-0.006, 5.445, -7.307], [-9.437, -0.01, -7.301], [-1.581, 2.726, -7.316], [-4.709, 2.729, -7.311], [-9.432, -0.002, -5.418], [-6.293, 0.003, -5.433], [-7.861, 2.721, -5.425], [-3.149, 0.003, -5.433], [-4.723, 2.725, -5.423], [0.003, -0.004, -5.419], [-1.575, 2.723, -5.422], [-11.011, -0.909, -4.756], [-7.86, -0.909, -4.754], [-9.436, 1.814, -4.752], [-4.718, -0.905, -4.759], [-6.289, 1.815, -4.752], [-1.577, 4.54, -4.759], [-3.147, 1.816, -4.757], [-11.009, -0.908, -2.798], [-7.864, -0.908, -2.798], [-9.436, 1.816, -2.798], [-4.718, -0.908, -2.798], [-6.291, 1.816, -2.798], [-1.573, 4.54, -2.798], [-3.145, 1.816, -2.798], [-9.436, 0.0, -2.226], [-6.291, 0.0, -2.226], [-7.864, 2.724, -2.226], [-3.145, 0.0, -2.226], [-4.718, 2.724, -2.226], [0.0, 0.0, -2.226], [-1.573, 2.724, -2.226], [-9.436, 0.0, -0.334], [-6.291, 0.0, -0.334], [-7.864, 2.724, -0.334], [-3.145, 0.0, -0.334], [-4.718, 2.724, -0.334], [0.0, 0.0, -0.334], [-1.573, 2.724, -0.334], [-11.009, -0.908, 0.334], [-7.864, -0.908, 0.334], [-9.436, 1.816, 0.334], [-4.718, -0.908, 0.334], [-6.291, 1.816, 0.334], [-1.573, 4.54, 0.334], [-3.145, 1.816, 0.334], [-11.009, -0.908, 2.3], [-7.864, -0.908, 2.3], [-9.436, 1.816, 2.3], [-4.718, -0.908, 2.3], [-6.291, 1.816, 2.3], [-1.573, 4.54, 2.3], [-3.145, 1.816, 2.3], [-9.436, 0.0, 2.872], [-6.291, 0.0, 2.872], [-7.864, 2.724, 2.872], [-3.145, 0.0, 2.872], [-4.718, 2.724, 2.872], [0.0, 0.0, 2.872], [-1.573, 2.724, 2.872], [-9.435, -0.0, 4.759], [-6.293, 0.001, 4.761], [-7.861, 2.724, 4.756], [-3.147, -0.001, 4.759], [-4.717, 2.725, 4.761], [0.0, 0.001, 4.761], [-1.574, 2.724, 4.762], [-11.008, -0.907, 5.432], [-7.866, -0.911, 5.432], [-9.432, 1.817, 5.427], [-4.72, -0.906, 5.432], [-6.291, 1.818, 5.43], [-1.575, 4.542, 5.429], [-3.146, 1.813, 5.431], [-11.009, -0.909, 7.388], [-3.142, 1.811, 7.388], [-7.871, -0.912, 7.386], [-4.723, -0.908, 7.389], [-6.29, 1.819, 7.384], [-1.58, 4.548, 7.383], [-9.424, 1.821, 7.376], [-10.999, -2.736, 7.964], [-1.573, 2.734, 7.959], [-9.436, 0.014, 7.968], [-3.154, -0.004, 7.987], [-7.859, 2.722, 7.989], [-4.713, 2.723, 7.962], [-6.304, 0.003, 7.959], [-1.578, 2.741, 9.845], [0.027, -0.021, 9.84], [-9.44, 0.024, 9.85], [-4.69, 2.729, 9.849], [-6.336, 0.013, 9.84], [-3.186, -0.016, 9.894], [-1.558, 4.565, 10.575], [-7.823, 2.719, 9.888], [-9.404, 1.827, 10.658], [-4.8, -0.915, 10.522], [0.0, 1.807, 10.452], [-6.237, 1.808, 10.536], [-3.123, 1.814, 10.523], [-7.899, -0.909, 10.532], [-11.069, -0.956, 12.392], [-5.358, -0.969, 12.448], [-5.806, 1.754, 12.485], [-2.933, 1.773, 12.507], [-8.158, -0.946, 12.495], [-2.826, 4.485, 13.162], [-11.022, 1.761, 13.127], [-4.279, 0.456, 13.299], [-4.265, 3.082, 13.309], [-1.434, 0.421, 13.181], [-1.428, 3.09, 13.211], [-6.803, 3.221, 13.381], [-6.811, 0.305, 13.393], [-9.666, -2.21, 13.245], [-9.668, 0.298, 13.267], [-8.276, 1.768, 15.045], [-2.723, 1.766, 15.277], [-2.783, 4.493, 15.258], [-8.368, -0.958, 15.323], [-11.054, -0.95, 15.137], [-5.429, 1.766, 15.371], [-5.557, -0.958, 15.345], [-11.048, 1.774, 15.211], [-6.983, 3.1, 16.942], [-1.393, 0.391, 17.078], [-6.983, 0.432, 16.938], [-1.392, 3.147, 17.072], [-3.911, 3.135, 17.091], [-9.826, -2.337, 16.976], [-3.912, 0.404, 17.095], [-9.83, 0.42, 16.969], [-5.542, 1.769, 18.682], [-11.005, 1.766, 18.891], [-5.53, -0.954, 18.655], [-11.002, -0.957, 18.86], [-8.309, 1.765, 18.721], [-2.741, 4.491, 19.056], [-8.296, -0.956, 18.709], [-2.747, 1.769, 19.042], [-9.568, -2.321, 20.689], [-4.351, 0.403, 20.566], [-9.568, 0.396, 20.694], [-4.355, 3.132, 20.566], [-6.996, 3.131, 20.528], [-1.165, 0.409, 20.738], [-6.996, 0.401, 20.533], [-1.169, 3.134, 20.74], [-8.221, 1.761, 22.456], [-2.799, 4.502, 22.247], [-8.223, -0.967, 22.454], [-2.801, 1.777, 22.24], [-11.016, 1.761, 22.664], [-5.556, -0.954, 22.404], [-11.015, -0.964, 22.646], [-5.558, 1.772, 22.405], [-1.703, 0.402, 24.149], [-6.752, 0.39, 24.343], [-1.66, 3.122, 24.178], [-6.747, 3.121, 24.326], [-9.427, -2.316, 24.268], [-4.232, 0.422, 24.213], [-9.395, 0.39, 24.251], [-4.211, 3.154, 24.22]]}}], "notes_on_the_results": {"notes": ["in cell 1 one or more of the contact's atoms have at least four N neighbours, as in their nitride, which the mixed layer's thickness can miss; the barrier is that of this reacted interface", "in cell 1 the two interfaces together hold much more N than the semiconductor's formula gives, as the search could add and remove atoms; a real contact with less N to draw on could have another barrier", "the search could add or remove atoms at the chemical potentials given, as if from a reservoir, and the interface energy includes what that gained; had the two crystals been their only source, with pure elements left over or the alloy's proportions shifted, the same cells would give 1.90 J/m², or less if those elements reacted in turn"]}, "run_times": ["structure search with the learned potential PET-MAD, 6 runs (78 to 214 atoms): 348 to 931 s each on 16 vCPUs (AMD EPYC, Intel Xeon).", "r²SCAN relaxation in our DFT code (206 atoms): 943 s on 16 vCPUs (AMD EPYC).", "r²SCAN single point in our DFT code (206 atoms): 2,342 s on 16 vCPUs (AMD EPYC)."]}